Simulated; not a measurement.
{"formula": "Cr2(PO4)Br", "space_group": "P2_1/c", "property": "orbital make-up of the electronic states", "method": {"name": "r²SCAN+U (U = 1 eV on Cr), with Löwdin's projections of the states", "program": "our DFT code", "known_error": "In our tests on eleven compounds of Cr to Ni, VASP's U, which acts on other orbitals than our DFT code's, gave the d states 1 to 9 points more of the valence edge, in one made the lowest empty state another band's, and moved the d states' centre up by up to 0.4 eV and the anion's p down by up to 0.6 in the five where those were compared, while another choice of orbitals often changes a share by 10 to 60% of itself."}, "notes": ["Our DFT code projects the states on free atoms' orbitals, made orthogonal by Löwdin's method, and our own script averages over energy, so counts and shares are approximate.", "A shell's centre is the mean energy of the middle 80% of its filled states, over all its element's atoms, and its marks are the means around their 10% and 90% points. Its count includes its share of the bonds, so a formally empty shell has one too.", "What a shell has below the lowest energy that is counted, as in the 2s bands of N, O and F, is left out, so its count can be short.", "Energies are from the valence-band top, and states are counted down to −12 eV. A shell may have gaps between its marks, so its centre is a mean and needn't be a level. Weight in a distant band can pull a mark far out, and the centre too.", "The U lowers the filled states of the shell that it acts on and raises the empty ones, so these figures depend on its size.", "The shares of the highest filled and the lowest empty state are means over any states that are degenerate with them. Those within 0.3 eV can differ, since a flatter band nearby can outweigh that state.", "The rest of the states lies in shells that aren't named, such as most elements' outer s, or in no orbital, as between the atoms. Most metals' empty p shells aren't projected on, so their neighbours' counts and shares take in part of that weight.", "These states are calculated without spin–orbit coupling, which would split Br 4p.", "The remaining notes are on the crystal's structure and ground state.", "In our tests on oxides, the gap in r²SCAN with a U missed measured ones by 0.5 eV on average, and was about as often too wide as too narrow.", "r²SCAN+U can choose the wrong magnetic order, or give one to a crystal that really has none."], "caution": "The crystal's structure or ground state is in some doubt; see the notes after the results.", "values": {"filled_shells": {"Cr 3d": {"electrons_per_atom": 4.4, "centre_eV": -1.71, "lower_mark_eV": -5.4, "upper_mark_eV": -0.4}, "P 3p": {"electrons_per_atom": 1.0, "centre_eV": -7.71, "lower_mark_eV": -8.6, "upper_mark_eV": -4.5}, "O 2p": {"electrons_per_atom": 5.1, "centre_eV": -5.51, "lower_mark_eV": -8.8, "upper_mark_eV": -3.0}, "Br 4p": {"electrons_per_atom": 5.5, "centre_eV": -2.91, "lower_mark_eV": -4.2, "upper_mark_eV": -1.3}}, "shares_within_0.3_eV_of_the_valence_band_top_percent": {"Cr 3d": 69, "Br 4p": 19, "O 2p": 6, "the rest": 6}, "shares_within_0.3_eV_of_the_conduction_band_bottom_percent": {"Cr 3d": 74, "O 2p": 10, "Br 4p": 7, "P 3p": 1, "the rest": 9}, "shares_of_the_highest_filled_state_percent": {"Cr 3d": 67, "Br 4p": 21, "O 2p": 6, "the rest": 6}, "shares_of_the_lowest_empty_state_percent": {"Cr 3d": 73, "O 2p": 8, "Br 4p": 7, "P 3p": 1, "the rest": 10}}, "structure": {"cell": {"a": 6.405, "b": 11.63, "c": 6.228, "beta": 90.7}, "sites": [["Cr", "4e", 0.031, 0.103, 0.1529], ["Cr", "4e", 0.3569, 0.6125, 0.9952], ["P", "4e", 0.1435, 0.1284, 0.634], ["O", "4e", 0.0418, 0.6164, 0.0298], ["O", "4e", 0.0853, 0.0612, 0.8396], ["O", "4e", 0.189, 0.2519, 0.6813], ["O", "4e", 0.3346, 0.0665, 0.5311], ["Br", "4e", 0.3742, 0.6658, 0.5018]], "relaxed_in": "r²SCAN+U (U = 1 eV on Cr)", "starting_structure": "a calculated one from the Materials Project"}, "ground_state": {"method": "r²SCAN+U", "program": "our DFT code", "energy_above_hull_meV_per_atom": 12, "magnetic_order": "antiferromagnetic"}, "notes_on_the_results": {"notes": ["The remaining notes are on the crystal's structure and ground state.", "The electrons with a U may settle in several states, and this is the lowest that a search found in this cell."]}, "run_times": {"this_property": ["Our DFT code, r²SCAN+U single point with density of states (64 atoms, 3×3×3 k-mesh, 245-point k-mesh for the density of states, spin-polarised): 13 min on 16 vCPUs (AMD EPYC)."]}}